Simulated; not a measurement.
{"formula": "Ca2GeS4", "space_group": "Pnma", "property": "orbital make-up of the electronic states", "method": {"name": "r²SCAN+rVV10, with Löwdin's projections of the states", "program": "our DFT code", "known_error": "In our tests on 61 crystals, our DFT code and VASP agreed within 0.05 eV on a centre and 1 point on a share nine times in ten, but another choice of orbitals often changes a share by 10 to 60% of itself, and typically moves a centre by 0.1 eV, or by 0.3 for an early metal's d and 0.7 for a metal's p."}, "notes": ["Our DFT code projects the states on free atoms' orbitals, made orthogonal by Löwdin's method, and our own script averages over energy, so counts and shares are approximate.", "A shell's centre is the mean energy of the middle 80% of its filled states, over all its element's atoms, and its marks are the means around their 10% and 90% points. Its count includes its share of the bonds, so a formally empty shell has one too.", "Energies are from the valence-band top, and states are counted down to −17 eV. A shell may have gaps between its marks, so its centre is a mean and needn't be a level. Weight in a distant band can pull a mark far out, and the centre too.", "The shares of the highest filled and the lowest empty state are means over any states that are degenerate with them. Those within 0.3 eV can differ, since a flatter band nearby can outweigh that state.", "The rest of the states lies in shells that aren't named, such as most elements' outer s, or in no orbital, as between the atoms. Most metals' empty p shells aren't projected on, so their neighbours' counts and shares take in part of that weight.", "The empty d shell of Ca is projected on for the shares, and not for the counts.", "The d shell of Ca is wide enough to take in part of the neighbours' states, so its weight in the filled states can be too high.", "The remaining notes are on the crystal's structure and ground state.", "The gap in r²SCAN+rVV10 is typically 20 to 30% too narrow, by our tests."], "caution": "The crystal's structure or ground state is in some doubt; see the notes after the results.", "structure": {"cell": {"a": 13.603, "b": 8.171, "c": 6.305}, "sites": [["Ca", "4a", 0, 0, 0], ["Ca", "4c", 0.2268, 0.25, 0.4825], ["Ge", "4c", 0.4069, 0.25, 0.9074], ["S", "4c", 0.0582, 0.25, 0.7296], ["S", "4c", 0.4076, 0.25, 0.2554], ["S", "8d", 0.169, 0.5368, 0.2601]], "relaxed_in": "r²SCAN+rVV10", "starting_structure": "a calculated one from the Materials Project"}, "values": {"filled_shells": {"Ge 4s": {"electrons_per_atom": 1.2, "centre_eV": -9.49, "lower_mark_eV": -13.2, "upper_mark_eV": -6.4}, "Ge 4p": {"electrons_per_atom": 2.2, "centre_eV": null, "lower_mark_eV": null, "upper_mark_eV": -2.7}, "S 3p": {"electrons_per_atom": 5.0, "centre_eV": -1.43, "lower_mark_eV": -3.8, "upper_mark_eV": -0.3}}, "shares_within_0.3_eV_of_the_valence_band_top_percent": {"S 3p": 94, "Ca 3d": 4, "the rest": 2}, "shares_within_0.3_eV_of_the_conduction_band_bottom_percent": {"S 3p": 31, "Ca 3d": 29, "Ge 4s": 28, "Ge 4p": 1, "the rest": 11}, "shares_of_the_highest_filled_state_percent": {"S 3p": 98, "Ca 3d": 1, "the rest": 1}, "shares_of_the_lowest_empty_state_percent": {"Ca 3d": 31, "S 3p": 29, "Ge 4s": 27, "Ge 4p": 1, "the rest": 12}}, "ground_state": {"method": "r²SCAN+rVV10", "program": "our DFT code", "energy_above_hull_meV_per_atom": 0, "magnetic_order": "none"}, "notes_on_the_results": {"notes": ["Part of Ge 4p lies far down, among the s bands, which pull its lower mark down to −11.5 eV, and can pull its centre too, which comes out at −5.75 eV, so neither is given as a value.", "The remaining notes are on the crystal's structure and ground state.", "Learned potentials relaxed some other structures of this formula and put them higher, and DFT didn't calculate them, so one may still be lower."]}, "run_times": {"this_property": ["Our DFT code, r²SCAN+rVV10 single point with density of states, 2 runs (28 atoms, 36 k-points, 252-point k-mesh for the density of states): 50 to 54 s each on 16 vCPUs (AMD EPYC).", "Of these, the runs added for the analysis of the shells (methods run: r²SCAN+rVV10) used 14 vCPU-minutes.", "Of these, the runs added for the analysis of the band edges (methods run: r²SCAN+rVV10) used 13 vCPU-minutes.", "A calculation may also rest on runs that weren't added for it."]}}